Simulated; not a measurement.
{"formula": "ReF5", "space_group": "C2/c", "property": "refractive index and optical absorption", "method": {"name": "r²SCAN+rVV10 by independent particles, moved to HSE06's gap, without excitons, local fields, phonons or spin–orbit coupling", "program": "dft", "known_error": "We have no test on magnets, and in our tests on 54 other crystals with direct gaps over 1.2 eV, it missed the refractive index measured below the gap by 3% on average."}, "notes": ["Spin–orbit coupling, which is left out, may change the gap and this spectrum.", "The onsets share the error of HSE06's gap. In our one test on a magnet of a 4d or 5d metal HSE06's gap was about 2 eV wider than the measured one, and in 44 magnetic insulators of 3d metals it missed by 0.7 eV on average.", "Coordinates of k are in the reciprocal axes of the conventional cell.", "The remaining notes are on the crystal's structure and ground state.", "Without a U, the gap in r²SCAN+rVV10 of a compound with moments on an open d shell can be several times too narrow.", "With spin–orbit coupling a gap in r²SCAN+rVV10 is usually too narrow, so it needn't be nearer the real one than the gap without.", "The magnetic orders were compared without spin–orbit coupling, which is strong on Re, and can change which is lowest.", "r²SCAN+rVV10 can choose the wrong magnetic order, or give one to a crystal that really has none."], "caution": "Some of these results are doubtful; see the notes after them.", "values": {"refractive_index_at_long_wavelengths": 1.73, "electronic_permittivity": 2.98, "refractive_index_at_589_nm": 1.77, "refractive_index_at_589_nm_by_polarisation": {"along b": 1.75, "along c": 1.77, "perpendicular to the bc plane": 1.79}, "birefringence_at_long_wavelengths": 0.047, "birefringence_at_589_nm": 0.04, "abbe_number": null, "onset_of_direct_absorption_at_1_per_μm_eV": 2.78, "onset_above_band_gap_eV": 0.13, "onset_of_direct_absorption_at_10_per_μm_eV": 3.62, "direct_absorption_at_589_nm_per_μm": 0, "efficiency_of_an_ideal_solar_cell_0.5_μm_thick_by_direct_absorption_percent": 4.2}, "structure": {"cell": {"a": 9.412, "b": 4.855, "c": 7.434, "beta": 113.49}, "sites": [["Re", "4a", 0, 0, 0], ["F", "4e", 0, 0.1532, 0.25], ["F", "8f", 0.0925, 0.3139, 0.9551], ["F", "8f", 0.193, 0.1514, 0.6403]], "relaxed_in": "r²SCAN+rVV10", "starting_structure": "a calculated one from the Alexandria database"}, "ground_state": {"method": "r²SCAN+rVV10", "program": "dft", "energy_above_hull_meV_per_atom": 18, "magnetic_order": "antiferromagnetic"}, "notes_on_the_results": {"notes": ["Every transition is moved up by 1.51 eV, which makes the least direct gap 2.65 eV, as in HSE06. That is also its band gap.", "The transition across r²SCAN+rVV10's least direct gap, at the zone-boundary point k = (0.5, 0.5, −0.5), is forbidden or nearly so: its Kane energy 2|p|²/m is under 0.01 eV. No transition at that point up to 3.0 eV higher has a mean Kane energy of 1 eV.", "Some polarisation reaches 1 per μm at 2.72 eV, but from 2.99 to 3.48 eV none does, and only at 3.56 eV do they all. The first polarisation lies along b and the last along b, 0° apart. In between, the strongest absorption falls back to 0.00 per μm, at 3.18 eV.", "Up to 10 eV, the mean ε₂, smoothed by 0.1 eV, has 6 peaks, of which the lowest in energy and the most prominent are 0.15 at 2.9 eV, 2.1 at 3.7 eV, 2.8 at 6.5 eV and 6.5 at 7.3 eV.", "The mean index rises by 0.0460 from 656 to 486 nm, for an Abbe number of 16.8, which doesn't count, since the crystal absorbs at or near those wavelengths.", "Sunlight (AM1.5G) offers 4.5 mA/cm² above the band gap of 2.65 eV, of which a film 500 nm thick on a mirror, with no reflection at its front, absorbs 2.0. With only the radiative loss of a perfect absorber with that gap, a film's efficiency would be 4.2%. That is as uncertain as the absorption near the edge.", "The shift exceeds the gap that it corrects, so the strength of the absorption near the edge is uncertain. Where that absorption is strong, the index is uncertain too, even at long wavelengths. In a magnet one shift for all transitions is crude, and those within an ion's own shell, which colour many such crystals, are missing. Local fields would lower the index and the absorption most for light polarised perpendicular to its chains. If p, d or f levels of Re form a band edge, spin–orbit coupling mixes them, which can brighten a weak or forbidden transition, though not one that parity forbids, and can shrink the spread between polarisations.", "A weaker band lies below the main absorption, and the onset at 1 per μm may be either's.", "The remaining notes are on the crystal's structure and ground state.", "The crystal's relaxation moved far from the starting structure."]}, "run_times": {"this_property": ["HSE06 single point with band energies (12 atoms, 60 k-points, bands at 5 k-points, spin-polarised): 49 s on 16 vCPUs (Intel Xeon).", "r²SCAN+rVV10 single point with independent-particle optics (12 atoms, 240 k-points, 95 bands, k·p interpolation between the k-points, spin-polarised): 83 s on 16 vCPUs (Intel Xeon).", "r²SCAN+rVV10 single point with independent-particle optics (12 atoms, 240 k-points, 1 k-point for the optics, 26 empty bands, spin-polarised): 36 s on 16 vCPUs (Intel Xeon).", "Together these used 45 vCPU-minutes."]}}